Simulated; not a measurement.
{"formula": "CaPd6Sn4", "space_group": "P-6m2", "property": "electric field gradients and quadrupole couplings", "method": {"name": "r²SCAN", "program": "our DFT code", "known_error": "In our tests on 74 crystals, 83 quadrupole couplings of various elements lay typically 10% from the measured ones, and within 25% four times in five, though small ones can be far off."}, "notes": ["The gradients are for atoms at rest. Vzz is the tensor's principal value of largest size. A coupling is the size of eQVzz/h, for the isotope's tabulated quadrupole moment Q (Stone, IAEA, INDC(NDS)-0833, 2021). A site's number counts its element's sites in the structure's order.", "Spin–orbit coupling is left out, which can move the gradients at and beside Sn. In our tests it moved some heavy elements' by next to nothing, and Bi's in Bi₂Se₃ by over half."], "caution": "Some of these results are doubtful; see the notes after them.", "structure": {"cell": {"a": 7.689, "c": 4.132}, "sites": [["Ca", "1a", 0, 0, 0], ["Pd", "3j", 0.5366, 0.4634, 0], ["Pd", "3k", 0.2029, 0.7971, 0.5], ["Sn", "1c", "1/3", "2/3", 0], ["Sn", "3k", 0.8095, 0.1905, 0.5]], "relaxed_in": "r²SCAN", "starting_structure": "a calculated one from the Alexandria database"}, "values": {"sites": {"Ca": {"Vzz_1e21_V_per_m2": -1.0, "asymmetry": 0.0, "Vzz_axis": "along c", "isotope": "43Ca", "quadrupole_coupling_size_MHz": 0.991, "highest_NQR_line_MHz": 0.212}, "Pd1": {"Vzz_1e21_V_per_m2": 1.5, "asymmetry": 0.54, "isotope": "105Pd", "quadrupole_coupling_size_MHz": 24.0, "highest_NQR_line_MHz": 6.84}, "Pd2": {"Vzz_1e21_V_per_m2": -3.33, "asymmetry": 0.83, "isotope": "105Pd", "quadrupole_coupling_size_MHz": 53.1, "highest_NQR_line_MHz": 14.5}, "Sn1": {"Vzz_1e21_V_per_m2": -4.69, "asymmetry": 0.0}, "Sn2": {"Vzz_1e21_V_per_m2": 10.7, "asymmetry": 0.94}}}, "ground_state": {"method": "r²SCAN", "program": "our DFT code", "energy_above_hull_meV_per_atom": 6, "magnetic_order": "none"}, "notes_on_the_results": {"notes": ["The gradient at Pd1 and Pd2 is what is left of large parts that cancel. In our repeats of gradients over 0.3 × 10²¹ V/m² that passed our other checks, our DFT code's and VASP's sizes differed by over a quarter at 3 of 36 sites of Pd and 12 of 55 of Pt.", "At Pd1, Pd2, Sn1 and Sn2, a coarser mesh of k-points may change the gradient by up to a quarter, or by 0.04 × 10²¹ V/m² where it is small.", "Where the asymmetry is near 1, Vzz's sign and axis say little."]}, "run_times": {"this_property": ["Our DFT code, r²SCAN single point with electric field gradients (11 atoms, 1,296 k-points): 18 s on 16 vCPUs (AMD EPYC).", "Our DFT code, r²SCAN single point with electric field gradients (11 atoms, 588 k-points): 31 s on 4 vCPUs (AMD EPYC).", "Together these used 6.9 vCPU-minutes."]}}